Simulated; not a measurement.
{"material": "amorphous Si₀.₉Ti₀.₁O₁.₇₁N₀.₁₉ on GaN", "family": "amorphous insulators on GaN and silicon carbide", "design": {"channel": "GaN", "host": "Si", "guest": "Ti", "share": 0.1, "nitrogen": 0.1}, "what": "one cell of amorphous Si₀.₉Ti₀.₁O₁.₇₁N₀.₁₉", "formula": "Ti4N8O68Si36", "method": "Quenched from the melt with the learned potential PET-MAD, which also gave the vibrations, and relaxed with its cell in r²SCAN (our DFT code). The gap with vibrations is from one snapshot, so its difference from the gap at rest is noisy. A gap is at Γ. It passes over one filled level for every 20 anions, and up to as many empty ones that are spread over fewer than ten atoms. The optical permittivity is from r²SCAN in VASP.", "check_against_measurements": {"summary": "Barriers for holes were compared with 18 photoemission values from three groups, mostly of simple oxides on GaN. A change of insulator within one group's values was 0.63 eV off, against 1.03 eV for predicting no change, but among the metal oxides alone it was hardly better than predicting no change. Barriers for electrons failed the same check (1.6 eV off, no better than no change), and oxynitrides, the interface's own dipole and the other properties are unchecked.", "properties": {"barrier for holes": {"bar": "missed, with an error in a change of 0.63 eV, where 0.5 was allowed and predicting no change gives 1.03", "least_change_taken_as_resolved": "0.65 eV"}}, "failed": {"barrier for electrons": "an error in a change of 1.63 eV, against a bar of 0.50 and 1.60 for predicting no change"}}, "known_limit": "Against 12 measured cases on GaN and SiC, ten of this method's conduction edges were within about 0.8 eV, as often high as low. MgO's was about 3 eV too low, and that of an oxide of Al and Ti 1.5 eV too high. So a change in the barrier for electrons between insulators was no better than predicting none.", "caveats": ["By our own rule, a cell is partly crystallised if its cations' strongest Bragg peak is over half a perfect crystal's. Glassy ones have 0.15 to 0.4 of it, and some lie between.", "The hybrid's gaps of these glasses can miss those of real films by about 2 eV either way. Silica's is 9.9 eV against a measured 8.9 (Afanas'ev and Stesmans, 2000), and MgO's barriers on GaN are 2.3 eV for holes and 0.1 for electrons, against a measured 1.2 and 2.8 (Supardan and colleagues, 2019)."], "quench_ps": 13.8, "partly_crystallised": false, "density_g_cm3": 2.481, "optical_permittivity_zz": 2.546, "gap_ev": {"r2scan": 3.911, "hse06": 5.127, "dielectric_dependent_pbe0": 7.342, "dielectric_dependent_pbe0_with_vibrations": 7.449}, "cations": {"Si": {"anions_around": 4.0, "median_bond_angstrom": 1.628}, "Ti": {"anions_around": 5.0, "median_bond_angstrom": 1.892}}, "largest_force_left_ev_angstrom": 0.045, "structure_from_learned_potential": {"lattice_angstrom": [[11.733, 0.0, 0.0], [0.0, 11.733, 0.0], [0.0, 0.0, 11.733]], "sites_fractional": [["Si", 0.7866, 0.4375, 0.5958], ["O", 0.3663, 0.7448, 0.1414], ["O", 0.709, 0.3605, 0.5072], ["O", 0.4452, 0.6197, 0.6374], ["O", 0.1543, 0.0946, 0.491], ["O", 0.3738, 0.039, 0.1153], ["Si", 0.8257, 0.5018, 0.0412], ["Si", 0.6902, 0.3424, 0.3712], ["O", 0.8134, 0.3285, 0.3139], ["Si", 0.8581, 0.0298, 0.3251], ["O", 0.244, 0.5673, 0.0691], ["O", 0.9461, 0.0786, 0.6473], ["Si", 0.3962, 0.0522, 0.978], ["Ti", 0.1337, 0.0414, 0.3469], ["O", 0.0574, 0.1588, 0.0464], ["O", 0.4137, 0.2537, 0.1623], ["O", 0.0053, 0.7604, 0.9528], ["Ti", 0.2773, 0.807, 0.247], ["O", 0.8178, 0.7656, 0.5602], ["O", 0.7058, 0.8731, 0.9241], ["Si", 0.443, 0.9286, 0.4571], ["Si", 0.3127, 0.7708, 0.8177], ["O", 0.519, 0.4658, 0.4986], ["O", 0.3872, 0.886, 0.3391], ["Si", 0.6735, 0.3041, 0.9609], ["Si", 0.3586, 0.6428, 0.0503], ["O", 0.775, 0.3941, 0.972], ["N", 0.205, 0.1422, 0.231], ["O", 0.0391, 0.6459, 0.7639], ["O", 0.898, 0.459, 0.1507], ["O", 0.6601, 0.0558, 0.8178], ["O", 0.5595, 0.3637, 0.0079], ["O", 0.7155, 0.5756, 0.0835], ["O", 0.1634, 0.3454, 0.1075], ["Si", 0.6332, 0.1722, 0.7483], ["Si", 0.3202, 0.5608, 0.3508], ["O", 0.5488, 0.0218, 0.447], ["O", 0.0209, 0.2846, 0.248], ["O", 0.636, 0.4588, 0.3178], ["Si", 0.1109, 0.2278, 0.1573], ["Si", 0.2626, 0.4385, 0.1172], ["O", 0.8762, 0.3349, 0.6266], ["Si", 0.9964, 0.0498, 0.9854], ["O", 0.8321, 0.1195, 0.4339], ["N", 0.6038, 0.6284, 0.8844], ["O", 0.673, 0.2768, 0.8264], ["Si", 0.4168, 0.2561, 0.632], ["Si", 0.2511, 0.0745, 0.5869], ["O", 0.4696, 0.944, 0.9357], ["O", 0.1121, 0.7135, 0.5428], ["Si", 0.3488, 0.1403, 0.2083], ["Si", 0.7624, 0.9859, 0.8755], ["Si", 0.8992, 0.3335, 0.2083], ["Si", 0.6946, 0.6202, 0.7766], ["O", 0.7156, 0.5018, 0.7016], ["Si", 0.4429, 0.2954, 0.0335], ["N", 0.8533, 0.8949, 0.3496], ["O", 0.6749, 0.1849, 0.035], ["Si", 0.0269, 0.81, 0.0836], ["Si", 0.8959, 0.7739, 0.296], ["Si", 0.7833, 0.7886, 0.6921], ["O", 0.4369, 0.8048, 0.7591], ["Si", 0.1032, 0.7336, 0.6777], ["O", 0.0177, 0.9475, 0.0725], ["O", 0.7862, 0.0675, 0.2076], ["O", 0.3555, 0.6922, 0.921], ["O", 0.2936, 0.1963, 0.6346], ["O", 0.8368, 0.923, 0.7576], ["O", 0.4875, 0.8223, 0.5357], ["N", 0.6422, 0.7458, 0.7002], ["N", 0.8252, 0.6923, 0.7917], ["O", 0.2947, 0.4629, 0.2528], ["O", 0.4076, 0.1245, 0.3301], ["O", 0.3495, 0.9947, 0.5362], ["O", 0.1565, 0.8814, 0.3709], ["O", 0.4725, 0.2341, 0.5093], ["Si", 0.4111, 0.4997, 0.5745], ["O", 0.9122, 0.5614, 0.9515], ["O", 0.3462, 0.3896, 0.0159], ["Ti", 0.8488, 0.1822, 0.574], ["Ti", 0.5635, 0.8112, 0.9111], ["O", 0.4503, 0.1793, 0.958], ["O", 0.7112, 0.1586, 0.6357], ["O", 0.6407, 0.6423, 0.4656], ["O", 0.1496, 0.7987, 0.145], ["O", 0.236, 0.7227, 0.7155], ["O", 0.4549, 0.5992, 0.3352], ["O", 0.8376, 0.5452, 0.5244], ["O", 0.6165, 0.2271, 0.3484], ["O", 0.5003, 0.1906, 0.7206], ["O", 0.475, 0.5683, 0.0705], ["O", 0.3066, 0.5125, 0.4829], ["O", 0.8068, 0.6749, 0.3386], ["O", 0.2732, 0.0733, 0.913], ["Si", 0.1926, 0.9956, 0.835], ["Si", 0.5655, 0.547, 0.3978], ["O", 0.9207, 0.7625, 0.1582], ["N", 0.2403, 0.6813, 0.3436], ["O", 0.2036, 0.0094, 0.6987], ["N", 0.0481, 0.0175, 0.8523], ["Si", 0.7911, 0.1331, 0.0876], ["O", 0.0336, 0.8561, 0.6876], ["Si", 0.977, 0.9744, 0.7302], ["Si", 0.5173, 0.152, 0.4089], ["Si", 0.7791, 0.6602, 0.4712], ["Si", 0.5971, 0.619, 0.0269], ["N", 0.8488, 0.0598, 0.9684], ["O", 0.01, 0.715, 0.3515], ["O", 0.2342, 0.8693, 0.8711], ["O", 0.8643, 0.2462, 0.1086], ["Si", 0.5043, 0.7457, 0.6474], ["O", 0.3956, 0.3911, 0.6594], ["O", 0.995, 0.0648, 0.3022], ["Si", 0.9471, 0.6658, 0.8684], ["Si", 0.1272, 0.7456, 0.4094], ["O", 0.5729, 0.757, 0.0516]]}, "structure_after_r2scan": {"lattice_angstrom": [[12.029, 0.064, -0.225], [0.064, 11.587, -0.341], [-0.225, -0.341, 11.554]], "sites_fractional": [["Si", 0.7854, 0.4381, 0.5932], ["O", 0.3643, 0.7461, 0.1411], ["O", 0.711, 0.3555, 0.5014], ["O", 0.4506, 0.6206, 0.6362], ["O", 0.1582, 0.1022, 0.4935], ["O", 0.3654, 0.0409, 0.1125], ["Si", 0.823, 0.5123, 0.0462], ["Si", 0.6899, 0.3315, 0.363], ["O", 0.8102, 0.3268, 0.3058], ["Si", 0.8685, 0.033, 0.3245], ["O", 0.2507, 0.5652, 0.0601], ["O", 0.9407, 0.0738, 0.6528], ["Si", 0.3941, 0.054, 0.9775], ["Ti", 0.1367, 0.0447, 0.3466], ["O", 0.0581, 0.1571, 0.0523], ["O", 0.4108, 0.2567, 0.1715], ["O", 0.0063, 0.7551, 0.9478], ["Ti", 0.2735, 0.8021, 0.2481], ["O", 0.809, 0.767, 0.5582], ["O", 0.7071, 0.8771, 0.9279], ["Si", 0.4399, 0.9299, 0.4622], ["Si", 0.3116, 0.7681, 0.8147], ["O", 0.5239, 0.4634, 0.4951], ["O", 0.379, 0.8882, 0.3411], ["Si", 0.6694, 0.3057, 0.9731], ["Si", 0.3619, 0.6407, 0.0443], ["O", 0.7657, 0.3993, 0.9832], ["N", 0.2053, 0.152, 0.2378], ["O", 0.0288, 0.6358, 0.7545], ["O", 0.8954, 0.471, 0.1583], ["O", 0.6622, 0.0511, 0.8122], ["O", 0.5595, 0.3617, 0.0292], ["O", 0.7168, 0.592, 0.0874], ["O", 0.1617, 0.3464, 0.1001], ["Si", 0.6335, 0.1691, 0.7484], ["Si", 0.3213, 0.5589, 0.3512], ["O", 0.5454, 0.0184, 0.453], ["O", 0.0247, 0.3023, 0.2509], ["O", 0.6266, 0.4428, 0.3084], ["Si", 0.112, 0.2364, 0.162], ["Si", 0.2617, 0.437, 0.1095], ["O", 0.8749, 0.3388, 0.6318], ["Si", 0.9972, 0.0464, 0.9887], ["O", 0.8374, 0.1264, 0.4352], ["N", 0.6045, 0.634, 0.8834], ["O", 0.6654, 0.2768, 0.8354], ["Si", 0.4218, 0.2565, 0.6346], ["Si", 0.2524, 0.079, 0.5931], ["O", 0.4693, 0.9461, 0.9337], ["O", 0.1095, 0.7071, 0.5383], ["Si", 0.3443, 0.1445, 0.2112], ["Si", 0.7631, 0.9846, 0.8753], ["Si", 0.9014, 0.3433, 0.2096], ["Si", 0.6906, 0.6231, 0.7755], ["O", 0.7102, 0.5014, 0.6966], ["Si", 0.4455, 0.2936, 0.0442], ["N", 0.8663, 0.898, 0.3479], ["O", 0.6812, 0.1857, 0.0414], ["Si", 0.024, 0.8067, 0.0833], ["Si", 0.9003, 0.7708, 0.2929], ["Si", 0.7778, 0.7874, 0.692], ["O", 0.4297, 0.8053, 0.7574], ["Si", 0.0966, 0.7227, 0.6762], ["O", 0.0136, 0.9458, 0.077], ["O", 0.7991, 0.0721, 0.2059], ["O", 0.3552, 0.6882, 0.9153], ["O", 0.2998, 0.2026, 0.6418], ["O", 0.8359, 0.9192, 0.7578], ["O", 0.4847, 0.8214, 0.5352], ["N", 0.6388, 0.7507, 0.7025], ["N", 0.8207, 0.6907, 0.7887], ["O", 0.2931, 0.4604, 0.248], ["O", 0.4086, 0.1198, 0.3303], ["O", 0.3507, 0.9973, 0.5448], ["O", 0.1544, 0.8818, 0.3746], ["O", 0.4754, 0.2367, 0.51], ["Si", 0.4193, 0.4964, 0.5722], ["O", 0.9036, 0.5605, 0.9492], ["O", 0.3468, 0.3813, 0.0141], ["Ti", 0.8472, 0.1826, 0.5828], ["Ti", 0.5663, 0.8181, 0.9124], ["O", 0.4571, 0.1755, 0.964], ["O", 0.7112, 0.161, 0.6372], ["O", 0.6436, 0.6378, 0.4507], ["O", 0.1457, 0.7943, 0.1457], ["O", 0.2265, 0.7099, 0.719], ["O", 0.4519, 0.5941, 0.3341], ["O", 0.8336, 0.543, 0.5217], ["O", 0.6175, 0.2129, 0.3461], ["O", 0.503, 0.1837, 0.7188], ["O", 0.4807, 0.5735, 0.0641], ["O", 0.3138, 0.5071, 0.4803], ["O", 0.8129, 0.6741, 0.3345], ["O", 0.2745, 0.0827, 0.9098], ["Si", 0.1914, 0.9989, 0.8343], ["Si", 0.5629, 0.5383, 0.391], ["O", 0.9206, 0.7576, 0.1515], ["N", 0.2415, 0.6798, 0.3457], ["O", 0.198, 0.0139, 0.6967], ["N", 0.05, 0.0132, 0.8553], ["Si", 0.7997, 0.1367, 0.0873], ["O", 0.0291, 0.848, 0.6873], ["Si", 0.974, 0.9688, 0.7319], ["Si", 0.5191, 0.148, 0.4093], ["Si", 0.7776, 0.6569, 0.4636], ["Si", 0.5981, 0.6288, 0.0275], ["N", 0.8534, 0.0606, 0.9659], ["O", 0.0147, 0.7089, 0.3408], ["O", 0.2391, 0.8737, 0.8689], ["O", 0.873, 0.251, 0.1038], ["Si", 0.5027, 0.749, 0.6479], ["O", 0.408, 0.3954, 0.662], ["O", 0.0002, 0.0746, 0.3065], ["Si", 0.9419, 0.6585, 0.8628], ["Si", 0.1273, 0.7442, 0.4071], ["O", 0.5718, 0.7687, 0.055]]}, "run_times": ["r²SCAN and HSE06 on the channel's crystal in our DFT code (4 atoms): 11 s on 16 vCPUs (Intel Xeon).", "melt, quench and vibrations of the glass with PET-MAD, 6 runs (116 atoms): 2,760 to 3,113 s each on 4 vCPUs (AMD EPYC).", "r²SCAN relaxation of the glass in our DFT code, 6 runs (116 atoms): 142 to 260 s each on 16 vCPUs (AMD EPYC).", "levels of the glass in our DFT code, once with HSE06 and twice with dielectric-dependent PBE0, 6 runs (116 atoms): 180 to 379 s each on 16 vCPUs (AMD EPYC, Intel Xeon).", "melt and quench of the insulator on the channel with PET-MAD, 10 runs (296 atoms): 544 to 1,704 s each on 16 vCPUs (AMD EPYC, Intel Xeon).", "r²SCAN relaxation of the stack in our DFT code, 10 runs (386 atoms): 368 to 1,121 s each on 16 vCPUs (AMD EPYC, Intel Xeon)."]}